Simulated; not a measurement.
{"formula": "Y3Pt2Au", "space_group": "P4/mmm", "property": "Bader charges", "method": {"name": "r²SCAN, with Bader's analysis of the density", "program": "our DFT code", "known_error": "In our tests on over 100 crystals, our DFT code's and VASP's mean charges of an element differed by 0.01 e in the median, and by about 0.3 e at most, in perchlorates, where our DFT code's match a calculation with all the electrons."}, "notes": ["A Bader charge is not an oxidation state: in a salt it's usually smaller, and in an alloy it also counts how the atoms share the space.", "Our own script averages the atoms' charges, and gives any maximum of the density on a bond between two like atoms of a non-metal or metalloid to those atoms.", "Electrons between the atoms, as in an electride, count as an atom's unless the density has a maximum there.", "The values leave out spin–orbit coupling."], "structure": {"cell": {"a": 3.508, "c": 10.608}, "sites": [["Y", "1a", 0, 0, 0], ["Y", "2g", 0, 0, 0.324], ["Pt", "2h", 0.5, 0.5, 0.1636], ["Au", "1d", 0.5, 0.5, 0.5]], "relaxed_in": "r²SCAN", "starting_structure": "a calculated one from the Alexandria database"}, "values": {"mean_charges_e": {"Y": 1.75, "Pt": -1.84, "Au": -1.57}, "mean_basin_volumes_Å3": {"Y": 14.8, "Pt": 28.5, "Au": 29.3}}, "ground_state": {"method": "r²SCAN", "program": "our DFT code", "energy_above_hull_meV_per_atom": 67, "magnetic_order": "none"}, "run_times": {"this_property": ["Our DFT code, r²SCAN single point with Bader charges (6 atoms, 726 k-points): 17 s on 4 vCPUs (Intel Xeon)."]}}